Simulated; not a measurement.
{"formula": "CsEuMnO3", "space_group": "Cmcm", "property": "magnetic ordering temperature, exchange couplings and magnons", "method": {"name": "r²SCAN+U (U = 5.4 eV on Eu and 1.7 eV on Mn) linear response, with a classical Monte Carlo", "program": "The DFT code and UppASD 6.0.2", "known_error": "Our tests had too few crystals with such spins to give its error."}, "notes": ["These values belong to the calculated collinear order, which may well not be the real one, and another order would have others.", "The spins are turned slightly, with all the electrons free to relax, and the energy is mapped on E = −Σ J e·e over pairs of unit vectors, so a positive J favours parallel spins.", "The response is on a k-mesh of 60 points, with 252 empty bands and a smearing of 0.05 eV.", "The Curie–Weiss temperature is much rougher than an ordering temperature, and can have the wrong sign where couplings compete.", "With a U the couplings and magnons may still be too strong. Classical spins order too low, which can hide that in the temperature.", "The remaining notes are on the crystal's structure and ground state.", "r²SCAN puts Eu's filled 4f levels too high, which narrows the gap of a compound of divalent Eu or closes it, and its volume can be 5% too small. It also binds trivalent Eu too weakly, by about 0.6 eV for each Eu atom beyond its usual error, in our test against measurement.", "Beside the open 4f shell of trivalent Ce, Eu or Yb, the gap in r²SCAN+U usually opens at the 4f levels, and was 4 to 8 times too narrow in our tests on five oxides.", "r²SCAN+U can choose the wrong magnetic order, or give one to a crystal that really has none."], "caution": "Some of these results are doubtful; see the notes after them.", "values": {"neel_temperature_K": null}, "structure": {"cell": {"a": 3.674, "b": 13.323, "c": 9.597}, "sites": [["Cs", "4c", 0, 0.2778, 0.25], ["Eu", "4a", 0, 0, 0], ["Mn", "4c", 0, 0.552, 0.25], ["O", "4c", 0, 0.9749, 0.25], ["O", "8f", 0, 0.3973, 0.5597]], "relaxed_in": "r²SCAN+U (U = 1.7 eV on Mn)", "starting_structure": "a calculated one from the Open Quantum Materials Database"}, "ground_state": {"method": "r²SCAN+U", "program": "dft", "energy_above_hull_meV_per_atom": 58, "magnetic_order": "antiferromagnetic"}, "notes_on_the_results": {"notes": ["None of the figures below is given as a value, since its Eu has the moment of the trivalent ion, whose real orbital moment cancels its spin, so that the real crystal may lack the model's spins on Eu.", "In this calculation it is an insulator, with a gap of 0.72 eV. That is judged on a k-mesh, between whose points so narrow a gap may close. Its spins are Eu 6.02 and Mn 4.90 μB, with what they induce around them.", "The chief couplings in meV, each with the first atom's number of such neighbours and how their spins lie: Eu–Mn −2.7 (2 at 3.10 Å, opposed), −0.7 (2 at 3.10 Å, parallel); Eu–Eu +0.23 (2 at 3.67 Å, opposed), −0.41 (2 at 4.80 Å, parallel); Mn–Mn −21.8 (2 at 3.67 Å, opposed), −3.4 (2 at 5.00 Å, opposed), −0.8 (4 at 6.20 Å, parallel), −0.19 (4 at 8.65 Å, half opposed).", "All of one atom's couplings add up to: Eu +2.49, Mn +51.1 meV. In such a sum each counts as positive where it favours this order. The model fades them out between 7 and 14 Å, and each sum is of the faded ones, though the chief couplings are given whole. Pairs that the crystal's symmetry relates have different couplings in this order, which no Heisenberg model on a rigid lattice would give. One cause may be that the order strains the cell, so that the pairs' lengths differ from those listed by up to 0.03 Å. The couplings are therefore averaged for all but the magnons, and then add up to: Eu −1.47, Mn +47.1 meV. In the model, parallel spins lie 28 meV per spin above this order, with the structure held.", "Cooled in UppASD, the model ends in a spiral or canted state, 0.64 meV per spin below this order. That gain is 5.3% of the cooled state's energy. In that state the Eu–Mn pairs at 3.10 Å that are opposed in this order have a mean cosine of 0.00, and the Eu–Mn pairs at 3.10 Å that are parallel in this order have a mean cosine of 0.00.", "In a classical Monte Carlo (UppASD) the cooled state orders at 30 K, against 182 K in mean field. That state isn't the collinear order that was calculated. Couplings from small turns may not hold so far from the calculated order, so they suggest only that turning some spins would lower it. In one direction the order has next to no stiffness, so the Monte Carlo's figure depends much on the shape of the sample that was simulated, and isn't given as a value. The Curie–Weiss temperature is −109 K for these classical spins.", "With the same couplings, quantum spins that all had one S would have mean-field and Curie–Weiss temperatures (S + 1)/S times as large as these classical ones. But the model's moments differ in size, and if the real spins do too, no such factor holds.", "The remaining notes are on the crystal's structure and ground state.", "Its Eu has a moment of about 6 μB, which marks it as trivalent, or nearly so. The real trivalent ion has no moment in its ground state, since its orbital moment, which is left out here, cancels its spin. r²SCAN+U also puts its one empty majority-spin 4f level at or just above the Fermi level, which closes any real gap or makes it far too narrow.", "In its magnetic order, a distortion shifts atoms by up to 0.02 Å, which is averaged out in the structure that is given."]}, "run_times": {"this_property": ["r²SCAN+U single point (24 atoms, 45 k-points, spin-polarised, light settings): 28 s on 16 vCPUs (Intel Xeon).", "r²SCAN+U single point with exchange couplings (24 atoms, 60 k-points, spin-polarised): 35 min on 32 vCPUs (Intel Xeon).", "UppASD, classical Heisenberg Monte Carlo temperature scan with the model's ground state and spin waves (8 spins and 756 couplings per cell, supercells of some thousands of spins): 42 s on 16 vCPUs (Intel Xeon).", "Together these used 19 vCPU-hours."]}}